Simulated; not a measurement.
{"formula": "Zn3Al2", "space_group": "Fddd", "property": "optical response and colour of a metal", "method": {"name": "r²SCAN", "program": "dft", "known_error": "In our tests on 21 metals, its reflectance near 633 nm missed the measured one by 4 percentage points in the median, but by 19 to 28 in copper, TiN and AuAl₂, and in an earlier test by 38 in VN."}, "notes": ["The spectrum is that of independent particles, without local fields or spin–orbit coupling. The free electrons' damping isn't calculated, but taken as 0.1 eV. The transitions between bands are smeared by 0.1 eV, and their lifetimes, which would smooth peaks and dips, are left out.", "A reflectance is a flat surface's at normal incidence, and the colour is that of its mirror reflection in daylight. They and ε are means over polarisations. The film is free-standing and has that mean ε, and the sunlight is AM1.5G. The sphere is far smaller than the wavelength, and a value for a range is a mean over photon energy.", "The lowest plasmon is taken as the first energy at which ε₁ rises through zero with an ε₂ under 2, or under 5 if that zero is sharp. The strongest peak of energy loss can lie far higher. Over 8 eV ε₁ often grazes zero, so the plasmon can be many eV wide, and another zero could have counted. Its energy hasn't been tested against measurement."], "caution": "The crystal's structure or ground state is in some doubt; see the notes after the results.", "structure": {"origin_choice": 2, "cell": {"a": 4.508, "b": 9.454, "c": 14.525}, "sites": [["Zn", "8a", 0.125, 0.125, 0.125], ["Zn", "16g", 0.125, 0.125, 0.5277], ["Al", "16g", 0.125, 0.125, 0.3206]], "relaxed_in": "r²SCAN", "starting_structure": "a calculated one from the Alexandria database"}, "values": {"unscreened_plasma_energy_of_free_electrons_eV": 9.41, "least_unscreened_plasma_energy_over_polarisations_eV": 7.45, "polarisation_of_plasmon_and_onset": "along c", "lowest_plasmon_eV": 14.21, "interband_onset_eV": null, "reflectance_percent": {"450 nm": 86, "550 nm": 83, "633 nm": 79, "650 nm": 78}, "permittivity_at_633_nm": {"ε1": -34, "ε2": 57}, "interband_ε2": {"0.5 eV": 79, "0.75 eV": 23, "1 eV": 12, "1.25 eV": 11, "1.5 eV": 30, "2 eV": 52, "3 eV": 11, "5 eV": 1.5}, "plasmonic_quality_−ε1/ε2_at_633_nm": 0.59, "colour_CIELAB": {"L*": 93, "a*": -1, "b*": -3, "C*": 3}, "sunlight_absorbed_by_an_opaque_piece_percent": 18, "daylight_through_a_10_nm_film_percent": 6, "width_of_hyperbolic_range_eV": 0.0, "absorption_of_a_small_sphere_in_water_um2_per_um3": {"400 to 700 nm": 3.7, "700 to 1350 nm": 2.6}, "mean_interband_ε2_from_800_to_2500_nm": 23}, "ground_state": {"method": "r²SCAN", "program": "dft", "energy_above_hull_meV_per_atom": 65, "magnetic_order": "none"}, "notes_on_the_results": {"notes": ["The free electrons' plasma energy is 9.41 eV (7.4 along a, 9.9 along b and 10.5 along c). The plasmon is given for light polarised along c, where the crystal conducts best. With the transitions between bands, the lowest plasmon lies at 14.21 eV, where that polarisation's ε₁ rises through zero and ε₂, with the free electrons' part, is 0.43.", "Up to 8 eV, the mean ε₂ of the transitions between bands has a local peak of 64 at 1.8 eV. For light polarised along c, the ε₂ of the transitions between bands is already over 1 at 0.3 eV, the lowest energy that is looked at, so no onset is given. A clear window, in which it stays under 1 just above the plasmon, is looked for only where the plasmon lies under 5 eV.", "At 633 nm, by axis, ε is −4.5 + 69i along a, −44 + 53i along b and −54 + 50i along c. Depending on the polarisation, it reflects 72% along a, 82% along b and 85% along c, a contrast of 12 points by the unrounded values.", "Between 0.5 and 5 eV, a small sphere of it in water absorbs with its most prominent peak at 1.26 eV, where its cross-section for each volume is 4.1 μm² per μm³ and ε is −3.0 + 13i for the polarisation that absorbs most. By 5 eV that cross-section has risen further, to 36. The sphere's plasmon needs ε₁ near −3.5 and a small ε₂.", "From 1.29 eV to 1.92 eV, ε₁ is negative for one polarisation and positive for another. But to count as hyperbolic it has to be larger in size than ε₂ in both, and no such range is 0.05 eV wide. Within that stretch it comes nearest at 1.43 eV, where ε is 17 + 21i along a, −19 + 27i along b and −23 + 28i along c.", "The remaining notes are on the crystal's structure and ground state.", "Another structure of this formula, one from Alexandria in space group R-3m, lies 38 meV per atom below the crystal."]}, "run_times": {"this_property": ["r²SCAN single point with independent-particle optics (10 atoms, 480 k-points, 240-point k-mesh for the optics, 92 bands, k·p interpolation between the k-points): 80 s on 4 vCPUs (AMD EPYC)."]}}